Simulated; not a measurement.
{"formula": "Am2VO4", "space_group": "I4/mmm", "property": "magnetic ground state among collinear orders", "method": {"name": "r²SCAN+U (U = 1 eV on V)", "program": "dft", "known_error": "On oxides and halides with a U in our tests, it told rightly whether a magnet has a net moment or is an antiferromagnet in 158 of 184, missed measured ordered moments by 0.3 μB on average, and gave an order to 10 of 11 that really have none."}, "notes": ["The moments are spins alone, and a site's is that within a sphere whose radius is about 0.4 of its atom's shortest bond.", "The values with spin–orbit coupling rest on a further run, with no atom moved and the spins started along c. All the others leave it out.", "Nearly all the compounds of Am from which the hull is built are copies of like elements' compounds, so a missing competing phase is likelier than usual.", "A partly filled 5f shell has several states in r²SCAN, and a calculation can end in one that is up to 0.1 eV per atom above the lowest, with another gap and another ranking of the magnetic orders. In our tests against measurement, r²SCAN bound trivalent americium too weakly, by about 0.8 eV for each Am atom, and tetravalent by 0.4. So it can make americium divalent where it really isn't.", "The moments on americium are the spins alone, without the orbital moment. In trivalent americium, the usual kind, the orbital moment cancels the spin, so americium may really have no moment.", "r²SCAN puts the filled 5f levels of americium too high and the empty ones too low, which can close a gap."], "caution": "Some of these results are doubtful; see the notes after them.", "structure": {"cell": {"a": 3.87, "c": 12.277}, "sites": [["Am", "4e", 0, 0, 0.3583], ["V", "2a", 0, 0, 0], ["O", "4c", 0, 0.5, 0], ["O", "4e", 0, 0, 0.1717]], "relaxed_in": "r²SCAN+U (U = 1 eV on V)", "starting_structure": "a guess, made by putting other elements into another crystal's structure, with its cell estimated from like compounds, by learned potentials and a fit to DFT's volumes"}, "values": {"magnetic_order": "antiferromagnetic", "kind_of_order_is_decided_in_this_method": false, "net_moment_μB_per_formula_unit": 0.0, "site_moments_μB": {"Am": [5.64, -5.64], "V": [1.44, -1.44]}, "with_spin_orbit": {"sizes_of_spin_moments_μB": {"Am": 5.45, "V": 1.43}}, "without_it_on_the_same_k_points": {"sizes_of_spin_moments_μB": {"Am": 5.64, "V": 1.44}}, "list_of_orders": [{"order": "the ground state's order (spins opposed in half of the Am–V pairs at 3.26 Å, none of the Am–Am pairs at 3.58 Å, all of the V–V pairs at 3.85 Å, all of the Am–V pairs at 4.42 Å and all of the Am–Am pairs at 5.26 Å)", "energy_meV_per_magnetic_atom": -15.6}, {"order": "Am opposed to V (spins opposed in all of the Am–V pairs at 3.26 Å, none of the Am–Am pairs at 3.58 Å, none of the V–V pairs at 3.85 Å, all of the Am–V pairs at 4.42 Å and none of the Am–Am pairs at 5.26 Å)", "energy_meV_per_magnetic_atom": -11.3}, {"order": "spins opposed in half of the Am–V pairs at 3.26 Å, all of the Am–Am pairs at 3.58 Å, all of the V–V pairs at 3.85 Å, half of the Am–V pairs at 4.42 Å and none of the Am–Am pairs at 5.26 Å", "energy_meV_per_magnetic_atom": -9.4}, {"order": "parallel spins", "energy_meV_per_magnetic_atom": 0}]}, "ground_state": {"method": "r²SCAN+U", "program": "dft", "energy_above_hull_meV_per_atom": 18}, "notes_on_the_results": {"notes": ["By their coarse meshes of k-points, the list's energies can be several meV off.", "The lowest calculated mixture of competing phases rests on the fitted energy of V, with which that metal's compounds are usually off by 0.1 eV for each of its atoms, and seldom by over 0.3. Alloys and other metal-rich compounds of V are left out in r²SCAN+U, and one of them might lower the mixture.", "The magnetic order is undecided, since the lowest states are too close to rank with confidence. One of them has a net moment of 11.0 μB per formula unit, and the values are for another. Spins are opposed in half of the Am–V pairs at 3.24 Å and in none of the Am–Am pairs at 3.48 Å. The pairs that O bridges at over 140° are V–O–V at 3.87 Å (180°), all opposed; Am–O–V at 4.40 Å (180°), all opposed; and Am–O–Am at 5.20 Å (180°) and 5.47 Å (165°), half opposed.", "This is the lowest state found from 15 collinear starts. The list's distances and energies, per Am or V atom, are from rougher runs with fewer k-points, on the structure relaxed from parallel spins. With the two compared states relaxed and with the full k-points, this state lies 29 meV per Am or V atom below parallel spins. The list leaves out further states, from −5.4 up.", "This order drops a symmetry axis through the V ions, whose partly filled d level can then take a filling of its orbitals that parallel spins may have missed. So its difference from parallel spins may not be a coupling of the spins, and the order is in doubt.", "The electrons with a U may settle in several states, and this is the lowest that a search found in this cell.", "The crystal comes out as a metal with its U, which suits insulators: a U favours moments, and an order of charges or orbitals that would open a gap can be missed.", "Spin–orbit coupling takes the ground state's density of states at the Fermi level from 0.17 to 1.31 per eV per atom. So large a change may come from a sharp peak, and is then unreliable."]}}